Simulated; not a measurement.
{"formula": "Mg5In6Bi", "space_group": "Immm", "property": "optical response and colour of a metal", "method": {"name": "r²SCAN", "program": "dft", "known_error": "In our tests on 21 metals, its reflectance near 633 nm missed the measured one by 4 percentage points in the median, but by 19 to 28 in copper, TiN and AuAl₂, and in an earlier test by 38 in VN."}, "notes": ["The spectrum is that of independent particles, without local fields or spin–orbit coupling. The free electrons' damping isn't calculated, but taken as 0.1 eV. The transitions between bands are smeared by 0.1 eV, and their lifetimes, which would smooth peaks and dips, are left out.", "A reflectance is a flat surface's at normal incidence, and the colour is that of its mirror reflection in daylight. They and ε are means over polarisations. The film is free-standing and has that mean ε, and the sunlight is AM1.5G. The sphere is far smaller than the wavelength, and a value for a range is a mean over photon energy.", "The lowest plasmon is taken as the first energy at which ε₁ rises through zero with an ε₂ under 2, or under 5 if that zero is sharp. The strongest peak of energy loss can lie far higher. Over 8 eV ε₁ often grazes zero, so the plasmon can be many eV wide, and another zero could have counted. Its energy hasn't been tested against measurement."], "structure": {"cell": {"a": 4.638, "b": 9.054, "c": 13.69}, "sites": [["Mg", "2a", 0, 0, 0], ["Mg", "4i", 0, 0, 0.342], ["Mg", "4j", 0.5, 0, 0.1747], ["In", "4h", 0, 0.2743, 0.5], ["In", "8l", 0, 0.2363, 0.1717], ["Bi", "2d", 0.5, 0, 0.5]], "relaxed_in": "r²SCAN", "starting_structure": "a calculated one from the Alexandria database"}, "values": {"unscreened_plasma_energy_of_free_electrons_eV": 6.46, "least_unscreened_plasma_energy_over_polarisations_eV": 5.92, "polarisation_of_plasmon_and_onset": "along a", "lowest_plasmon_eV": 11.54, "interband_onset_eV": null, "reflectance_percent": {"450 nm": 84, "550 nm": 85, "633 nm": 85, "650 nm": 85}, "permittivity_at_633_nm": {"ε1": -34, "ε2": 21}, "interband_ε2": {"0.5 eV": 196, "0.75 eV": 98, "1 eV": 70, "1.25 eV": 61, "1.5 eV": 39, "2 eV": 19, "3 eV": 7.1, "5 eV": 1.5}, "plasmonic_quality_−ε1/ε2_at_633_nm": 1.7, "colour_CIELAB": {"L*": 94, "a*": 0, "b*": 1, "C*": 1}, "sunlight_absorbed_by_an_opaque_piece_percent": 15, "daylight_through_a_10_nm_film_percent": 15, "width_of_hyperbolic_range_eV": 0.0, "absorption_of_a_small_sphere_in_water_um2_per_um3": {"400 to 700 nm": 5.9, "700 to 1350 nm": 1.4}, "mean_interband_ε2_from_800_to_2500_nm": 83}, "ground_state": {"method": "r²SCAN", "program": "dft", "energy_above_hull_meV_per_atom": 75, "magnetic_order": "none"}, "notes_on_the_results": {"notes": ["The free electrons' plasma energy is 6.46 eV (6.8 along a, 5.9 along b and 6.6 along c). The plasmon is given for light polarised along a, where the crystal conducts best. With the transitions between bands, the lowest plasmon lies at 11.54 eV, where that polarisation's ε₁ rises through zero and ε₂, with the free electrons' part, is 0.10.", "For light polarised along a, the ε₂ of the transitions between bands is already over 1 at 0.3 eV, the lowest energy that is looked at, so no onset is given. A clear window, in which it stays under 1 just above the plasmon, is looked for only where the plasmon lies under 5 eV.", "At 633 nm, depending on the polarisation, it reflects 85% along a, 83% along b and 86% along c, a contrast of 4 points by the unrounded values.", "The absorption of a small sphere of it in water has no strong, clear peak between 0.5 and 5 eV, but rises to 97 μm² per μm³ by 5 eV. The sphere's plasmon needs ε₁ near −3.5 and a small ε₂."]}, "run_times": {"this_property": ["r²SCAN single point with independent-particle optics (12 atoms, 288 k-points, 144-point k-mesh for the optics, 155 bands, k·p interpolation between the k-points): 3.0 min on 4 vCPUs (AMD EPYC)."]}}